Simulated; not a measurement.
{"formula": "RbCr5Se8", "space_group": "C2/m", "property": "electric field gradients and quadrupole couplings", "method": {"name": "r²SCAN", "program": "dft", "known_error": "In our tests on 74 crystals, none a known magnet or with a U, 83 quadrupole couplings lay typically 10% from the measured ones, but small ones can be far off, and in four salts with nearly degenerate d orbitals Fe's Mössbauer splittings were mostly 1.6 to 3 times too large."}, "notes": ["The gradients are for atoms at rest. Vzz is the tensor's principal value of largest size. A coupling is the size of eQVzz/h, for the isotope's tabulated quadrupole moment Q (Stone, IAEA, INDC(NDS)-0833, 2021). A site's number counts its element's sites in the structure's order.", "The gradients are those of the magnetic state, whose order, uneven filling of the orbitals or slight distortion can give a site a gradient or an asymmetry that the structure's symmetry forbids. Where it makes a site's atoms differ, the largest is given. An NQR line leaves out the hyperfine field of that order, which would split it.", "The remaining notes are on the crystal's structure and ground state.", "r²SCAN can choose the wrong magnetic order, or give one to a crystal that really has none."], "caution": "Some of these results are doubtful; see the notes after them.", "values": {"sites": {"Rb": {"Vzz_1e21_V_per_m2": 4.73, "asymmetry": 0.68, "Vzz_axis": "along b (towards a neighbouring Rb)", "isotope": "87Rb", "quadrupole_coupling_size_MHz": 15.3, "highest_NQR_line_MHz": 8.2}, "Cr1": {"Vzz_1e21_V_per_m2": -2.24, "asymmetry": 0.4, "isotope": "53Cr", "quadrupole_coupling_size_MHz": 8.13, "highest_NQR_line_MHz": 4.17}, "Cr2": {"Vzz_1e21_V_per_m2": -0.53, "asymmetry": 0.83, "isotope": "53Cr", "quadrupole_coupling_size_MHz": 1.92, "highest_NQR_line_MHz": 1.06}, "Cr3": {"Vzz_1e21_V_per_m2": -1.13, "asymmetry": 0.42, "isotope": "53Cr", "quadrupole_coupling_size_MHz": 4.11, "highest_NQR_line_MHz": 2.11}, "Se1": {"Vzz_1e21_V_per_m2": 5.06, "asymmetry": 0.16}, "Se2": {"Vzz_1e21_V_per_m2": -5.21, "asymmetry": 0.33}, "Se3": {"Vzz_1e21_V_per_m2": -4.77, "asymmetry": 0.56}, "Se4": {"Vzz_1e21_V_per_m2": 4.93, "asymmetry": 0.93}}}, "structure": {"cell": {"a": 18.975, "b": 3.683, "c": 9.157, "beta": 105.06}, "sites": [["Rb", "2a", 0, 0, 0], ["Cr", "2d", 0, 0.5, 0.5], ["Cr", "4i", 0.1586, 0, 0.4777], ["Cr", "4i", 0.2046, 0, 0.8343], ["Se", "4i", 0.0758, 0, 0.6517], ["Se", "4i", 0.2614, 0, 0.3431], ["Se", "4i", 0.3291, 0, 0.0115], ["Se", "4i", 0.4143, 0, 0.6719]], "relaxed_in": "r²SCAN", "starting_structure": "a calculated one from the Materials Project"}, "ground_state": {"method": "r²SCAN", "program": "dft", "energy_above_hull_meV_per_atom": 0, "magnetic_order": "ferromagnetic"}, "notes_on_the_results": {"notes": ["Where the asymmetry is near 1, Vzz's sign and axis say little.", "The remaining notes are on the crystal's structure and ground state.", "The gap depends on the magnetic order: on the k-points of the final runs in r²SCAN, an order with opposed spins at +2.3 meV per Cr has a gap about 0.4 eV wider than the given order's.", "Without a U, the gap in r²SCAN of a compound with moments on an open d shell can be several times too narrow."]}, "run_times": {"this_property": ["r²SCAN single point with electric field gradients (14 atoms, 150 k-points, spin-polarised): 37 s on 16 vCPUs (AMD EPYC)."]}}